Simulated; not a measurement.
{"formula": "Ni2AuGe4", "space_group": "R-3m", "property": "Bader charges", "method": {"name": "r²SCAN, with Bader's analysis of the density", "program": "our DFT code", "known_error": "In our tests on over 100 crystals, our DFT code's and VASP's mean charges of an element differed by 0.01 e in the median, and by about 0.3 e at most, in perchlorates, where our DFT code's match a calculation with all the electrons."}, "notes": ["Sites are numbered by element in the order of the structure's list, and are given only where an element's atoms differ by 0.05 e or more.", "A Bader charge is not an oxidation state: in a salt it's usually smaller, and in an alloy it also counts how the atoms share the space.", "Our own script averages the atoms' charges, and gives any maximum of the density on a bond between two like atoms of a non-metal or metalloid to those atoms.", "Electrons between the atoms, as in an electride, count as an atom's unless the density has a maximum there.", "The values leave out spin–orbit coupling."], "structure": {"cell": {"a": 3.897, "c": 25.288}, "sites": [["Ni", "6c", 0, 0, 0.1025], ["Au", "3a", 0, 0, 0], ["Ge", "6c", 0, 0, 0.1984], ["Ge", "6c", 0, 0, 0.395]], "relaxed_in": "r²SCAN", "starting_structure": "a calculated one from the Alexandria database"}, "values": {"mean_charges_e": {"Ni": -0.27, "Au": -0.5, "Ge": 0.26}, "charges_of_unlike_sites_e": {"Ge1": 0.2, "Ge2": 0.32}, "mean_basin_volumes_Å3": {"Ni": 12.2, "Au": 22.0, "Ge": 16.1}}, "ground_state": {"method": "r²SCAN", "program": "our DFT code", "energy_above_hull_meV_per_atom": 26, "magnetic_order": "none"}, "run_times": {"this_property": ["Our DFT code, r²SCAN single point with Bader charges (7 atoms, 800 k-points): 22 s on 4 vCPUs (AMD EPYC)."]}}